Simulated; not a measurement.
{"material": "amorphous Ga₃₀Se₇₀", "nominal_atomic_percent": {"Ga": 30.0, "Se": 70.0}, "how_its_cells_were_made": "A learned potential (a NEP) cooled 6 melts of about 100 atoms (starting temperature 1200 K) at 0.7 K/ps, under 0.3 GPa, and another, PET-MAD, annealed them. VASP, in r²SCAN+rVV10 without spin, then relaxed each glass's atoms and volume at 0 K. The melts were cooled under a load, which was chosen to bring six trial glasses near their measured densities. So fast a quench leaves more disorder than a real glass has, and the composition may really crystallise or unmix.", "cell": "Number 5 of 6. One cell's values scatter about the glass's.", "atoms_in_the_cell": {"Ga": 30, "Se": 70}, "structure": {"method": "A learned potential's quench, last relaxed in r²SCAN+rVV10 by our DFT code.", "cubic_cell_side_angstrom": 14.027, "positions_angstrom": {"Ga": [[3.39, 7.88, 5.91], [2.53, 0.75, 3.87], [5.85, 2.79, 4.07], [12.39, 8.68, 13.61], [5.39, 9.49, 3.29], [8.93, 0.53, 12.95], [5.71, 11.59, 11.8], [10.61, 4.25, 7.84], [3.61, 11.65, 1.11], [1.12, 6.13, 13.83], [4.88, 0.38, 5.85], [7.32, 11.62, 1.08], [4.05, 4.89, 11.57], [9.09, 4.22, 3.1], [12.74, 9.7, 4.39], [3.9, 8.3, 12.64], [5.34, 7.27, 9.34], [10.64, 11.99, 7.22], [13.72, 3.05, 8.76], [11.97, 10.82, 10.94], [11.37, 2.35, 10.88], [2.71, 5.4, 7.8], [5.46, 10.82, 6.27], [12.45, 9.21, 7.55], [13.2, 13.7, 8.96], [8.51, 0.77, 2.39], [1.5, 1.7, 6.65], [9.91, 12.78, 4.13], [1.88, 8.43, 2.4], [10.98, 12.0, 1.31]], "Se": [[10.91, 1.76, 13.11], [1.75, 3.05, 4.57], [2.57, 9.64, 0.16], [12.86, 4.65, 7.18], [12.97, 12.4, 12.46], [10.09, 5.44, 13.41], [11.84, 7.61, 1.67], [13.69, 1.34, 10.59], [9.29, 5.43, 11.19], [3.36, 10.03, 6.89], [6.59, 9.34, 1.21], [4.65, 2.62, 11.69], [10.32, 8.89, 8.7], [7.46, 4.24, 1.11], [2.18, 5.95, 10.22], [5.03, 2.74, 6.28], [0.47, 3.87, 13.34], [2.56, 13.65, 6.11], [0.67, 6.44, 2.1], [9.06, 10.21, 7.27], [9.96, 2.29, 9.0], [8.27, 2.28, 4.27], [8.4, 6.85, 0.26], [9.58, 8.36, 1.72], [9.9, 13.92, 6.15], [11.18, 3.95, 1.96], [6.35, 12.91, 6.87], [2.2, 2.81, 0.53], [13.84, 9.72, 9.63], [11.19, 5.96, 9.84], [0.83, 10.24, 3.53], [0.91, 11.83, 8.95], [10.65, 9.21, 12.03], [4.24, 12.4, 10.09], [4.84, 0.69, 3.26], [10.64, 10.62, 3.37], [13.22, 1.07, 6.99], [11.09, 12.67, 9.53], [7.57, 0.44, 11.02], [6.65, 9.19, 9.71], [5.54, 4.52, 2.42], [12.27, 7.76, 5.67], [6.21, 9.17, 12.13], [7.57, 12.72, 3.25], [5.47, 12.73, 13.92], [9.24, 6.06, 4.63], [7.29, 1.6, 0.53], [0.8, 13.66, 2.69], [1.82, 13.23, 0.65], [2.19, 3.08, 8.52], [7.64, 12.18, 10.52], [6.12, 5.46, 10.62], [8.66, 5.04, 6.69], [1.4, 6.62, 6.31], [3.91, 7.57, 3.51], [13.07, 11.11, 0.41], [12.18, 4.25, 4.12], [9.23, 12.09, 13.66], [12.72, 4.48, 10.87], [3.13, 8.12, 10.24], [13.74, 2.57, 3.4], [2.05, 12.63, 10.88], [6.88, 9.32, 5.13], [3.68, 6.12, 13.63], [3.99, 11.42, 3.41], [12.85, 11.31, 6.41], [0.11, 7.7, 12.36], [4.92, 6.3, 7.17], [10.93, 0.2, 2.38], [3.05, 1.4, 12.91]]}}, "density": {"method": "The volume that VASP's r²SCAN+rVV10 gave after the learned potential's quench.", "known_error": "It was about 4% under the measured density in 32 chalcogenide glasses and films.", "g_per_cm3": 4.58}, "thermal_conductivity": {"method": "Calculated by the harmonic theory of Allen and Feldman, in r²SCAN+rVV10 without spin, by our plane-wave PAW DFT code. That relaxed the cell's atoms again at its volume, to 0.003 eV/Å, and found its force constants by perturbation theory, at 420 eV and Γ. They were interpolated to 4×4×4 wavevectors. The long-ranged forces of the Born charges are left out in this cell, where the filled and empty levels at that k-point, which may be a defect's, lie within 0.5 eV, and the levels there are smeared by 0.05 eV. A mode's diffusivity sums its couplings to the others by the heat flux, and we gave that sum's delta function a Gaussian's standard deviation of 0.41 meV, which is four spacings of the lower half of the modes. The modes have Bose–Einstein statistics, and the structure is frozen at every temperature. Anharmonicity, the long free paths of sound waves, any electrons' heat and a film's interfaces are left out.", "known_error": "It usually reads low, and it failed its check on changes. For about 35 chalcogenide glasses and films at room temperature, it gave a median of about 0.75 of the measured value, and 0.6 to 1.15 for eight in ten. Most bulk selenides read about 0.7, as did Ge₂Sb₂Te₅, the best-measured film, while one laboratory's films and two Te-rich glasses mostly read high. It followed the changes among bulk Ge–Ga–Se glasses, but among like tellurides it did worse than assuming none. Other temperatures are unchecked, and many such glasses soften or crystallise below 600 K.", "at_300_k_w_per_m_k": 0.167, "along_x_y_and_z_at_300_k_w_per_m_k": [0.165, 0.161, 0.176], "by_temperature_w_per_m_k": {"100 K": 0.149, "150 K": 0.159, "200 K": 0.164, "250 K": 0.166, "300 K": 0.167, "400 K": 0.169, "500 K": 0.169, "600 K": 0.17}}, "run_times": ["r²SCAN+rVV10 relaxation, perturbation theory and Allen–Feldman sums in our DFT code (100 atoms): 3,464 s on 16 vCPUs (AMD EPYC)."]}